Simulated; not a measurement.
{"formula": "Pt2Al", "space_group": "Pmma", "property": "Bader charges", "method": {"name": "r²SCAN, with Bader's analysis of the density", "program": "our DFT code", "known_error": "In our tests on over 100 crystals, our DFT code's and VASP's mean charges of an element differed by 0.01 e in the median, and by about 0.3 e at most, in perchlorates, where our DFT code's match a calculation with all the electrons."}, "notes": ["Sites are numbered by element in the order of the structure's list, and are given only where an element's atoms differ by 0.05 e or more.", "A Bader charge is not an oxidation state: in a salt it's usually smaller, and in an alloy it also counts how the atoms share the space.", "Our own script averages the atoms' charges, and gives any maximum of the density on a bond between two like atoms of a non-metal or metalloid to those atoms.", "Electrons between the atoms, as in an electride, count as an atom's unless the density has a maximum there.", "The values leave out spin–orbit coupling."], "structure": {"cell": {"a": 16.36, "b": 3.924, "c": 5.462}, "sites": [["Pt", "2a", 0, 0, 0], ["Pt", "2f", 0.25, 0.5, 0.2269], ["Pt", "4i", 0.1564, 0, 0.4476], ["Pt", "4i", 0.1676, 0, 0.9437], ["Pt", "4j", 0.0692, 0.5, 0.702], ["Al", "2c", 0, 0, 0.5], ["Al", "2f", 0.25, 0.5, 0.7056], ["Al", "4j", 0.0913, 0.5, 0.1896]], "relaxed_in": "r²SCAN", "starting_structure": "a calculated one from the Materials Project"}, "values": {"mean_charges_e": {"Pt": -1.09, "Al": 2.18}, "charges_of_unlike_sites_e": {"Pt1": -1.22, "Pt2": -0.95, "Pt3": -1.05, "Pt4": -0.89, "Pt5": -1.34, "Al1": 2.24, "Al2": 2.08, "Al3": 2.21}, "mean_basin_volumes_Å3": {"Pt": 19.4, "Al": 5.0}}, "ground_state": {"method": "r²SCAN", "program": "our DFT code", "energy_above_hull_meV_per_atom": 0, "magnetic_order": "none"}, "run_times": {"this_property": ["Our DFT code, r²SCAN single point with Bader charges (24 atoms, 252 k-points): 27 s on 16 vCPUs (AMD EPYC)."]}}